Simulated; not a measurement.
{"formula": "MnSn2SbSe5", "space_group": "Cmc2_1", "property": "refractive index and optical absorption", "method": {"name": "r²SCAN+rVV10 by independent particles, moved to HSE06's gap, without excitons, local fields, phonons or spin–orbit coupling", "program": "dft", "known_error": "We have no test on magnets, and in our tests on 54 other crystals with direct gaps over 1.2 eV, it missed the refractive index measured below the gap by 3% on average."}, "notes": ["In a magnet one shift for all transitions is crude, and those within an ion's own shell, which colour many such crystals, are missing. Its magnetic order, with its orbitals, has less symmetry than the given structure, and so adds to any difference between polarisations. Domains, or warmth, would average that part out. If p, d or f levels of Sb form a band edge, spin–orbit coupling mixes them, which can brighten a weak or forbidden transition, though not one that parity forbids, and can shrink the spread between polarisations.", "HSE06 can hold up moments and open a false gap in a compound that is really a metal, as many with one d electron or a mixed valence are.", "The onsets share the error of HSE06's gap. In our tests on 44 magnetic insulators of 3d metals, HSE06 missed the measured gap, mostly an edge of absorption, by 0.7 eV on average, and was usually too wide.", "The remaining notes are on the crystal's structure and ground state.", "r²SCAN+rVV10 can choose the wrong magnetic order, or give one to a crystal that really has none."], "caution": "Some of these results are doubtful; see the notes after them.", "values": {"refractive_index_at_long_wavelengths": 4.48, "electronic_permittivity": 20.1, "refractive_index_at_589_nm": 4.49, "refractive_index_at_589_nm_by_polarisation": {"along a": 4.6, "along b": 4.13, "along c": 4.72}, "birefringence_at_long_wavelengths": 0.108, "birefringence_at_589_nm": 0.593, "abbe_number": null, "onset_of_direct_absorption_at_1_per_μm_eV": 0.39, "onset_above_band_gap_eV": 0.11, "onset_of_direct_absorption_at_10_per_μm_eV": 0.76, "direct_absorption_at_589_nm_per_μm": 37, "efficiency_of_an_ideal_solar_cell_0.5_μm_thick_by_direct_absorption_percent": 4.1}, "structure": {"cell": {"a": 4.024, "b": 17.89, "c": 12.804}, "sites": [["Mn", "4a", 0, 0.0339, 0], ["Sn", "4a", 0, 0.3725, 0.1682], ["Sn", "4a", 0, 0.3916, 0.781], ["Sb", "4a", 0, 0.2832, 0.4576], ["Se", "4a", 0, 0.021, 0.676], ["Se", "4a", 0, 0.0979, 0.4347], ["Se", "4a", 0, 0.156, 0.0934], ["Se", "4a", 0, 0.2354, 0.8033], ["Se", "4a", 0, 0.4226, 0.3908]], "relaxed_in": "r²SCAN+rVV10", "starting_structure": "a calculated one from the Alexandria database"}, "ground_state": {"method": "r²SCAN+rVV10", "program": "dft", "energy_above_hull_meV_per_atom": 66, "magnetic_order": "antiferromagnetic"}, "notes_on_the_results": {"notes": ["Every transition is moved up by 0.09 eV, which makes the least direct gap 0.32 eV, as in HSE06. The band gap in HSE06 is 0.28 eV, and without phonons nothing is absorbed between the two.", "The transition across r²SCAN+rVV10's least direct gap is forbidden or nearly so: its Kane energy 2|p|²/m is under 0.01 eV. The first transition at that point whose mean Kane energy is 1 eV or more lies 1.33 eV higher.", "Some polarisation reaches 1 per μm at 0.37 eV, and at 0.55 eV all of them do, a spread of 0.18 eV. By axis, it is first reached at 0.54 eV along a, 0.37 eV along b and 0.38 eV along c.", "Up to 7 eV, the mean ε₂, smoothed by 0.1 eV, has peaks of 8.7 at 0.8 eV and 19 at 2.7 eV.", "Light of 589 nm lies above the direct gap, so the index there is the real part of a complex one, which we haven't tested and which can change fast with the wavelength. The mean index doesn't rise from 656 nm to 486, where it is 4.68 and 4.17, so it has no Abbe number.", "Sunlight (AM1.5G) offers 69.0 mA/cm² above the band gap of 0.28 eV, of which a film 500 nm thick on a mirror, with no reflection at its front, absorbs 66.6. With only the radiative loss of a perfect absorber with that gap, a film's efficiency would be 4.1%.", "The order of its spins splits polarisations that the given structure makes alike, so the spread of the onsets is unsure, and the birefringence may owe something to that order.", "The remaining notes are on the crystal's structure and ground state.", "The ground state's band edges weren't searched for again with spin–orbit coupling, so its gap with that may be too wide.", "Calculated moments can open a gap as narrow as this crystal's in one that is really a metal, as r²SCAN's do in TaSe₂, though a real gap may also be wider."]}, "run_times": {"this_property": ["HSE06 single point with band energies, 4 runs (36 atoms, 6 k-points, spin-polarised): from 2.5 min (bands at 8 k-points) to 4.5 min (bands at 10 k-points) on 32 vCPUs (AMD EPYC), summing to 14 min.", "PBEsol+U single point, 2 runs (36 atoms, 4 k-points, spin-polarised): 20 to 24 s each on 4 vCPUs (AMD EPYC).", "PBEsol+U search for the lowest filling of the orbitals (36 atoms, 4 k-points, spin-polarised, light settings): 45 s on 4 vCPUs (AMD EPYC).", "r²SCAN+rVV10 single point with independent-particle optics (36 atoms, 72 k-points, 462 bands, k·p interpolation between the k-points, spin-polarised): 8.0 min on 16 vCPUs (AMD EPYC).", "r²SCAN+rVV10 single point with independent-particle optics (36 atoms, 72 k-points, 1 k-point for the optics, 65 empty bands, spin-polarised): 7.7 min on 16 vCPUs (AMD EPYC).", "Together these used 12 vCPU-hours."]}}